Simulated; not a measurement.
{"formula": "Mg2Ga2Se2S3", "space_group": "P-3m1", "property": "lattice thermal conductivity", "of": {"temperature_K": 300}, "method": {"name": "the phonons' Boltzmann equation with three-phonon, four-phonon and isotope scattering, and wave-like tunnelling between branches, on forces from r²SCAN+rVV10", "program": "The DFT code, phono3py 4.13 and FourPhonon 1.3, with our own scripts for the force constants", "known_error": "In our test of r²SCAN+rVV10 near 300 K on 14 crystals of layers or chains, and none of molecules, it was typically a factor of 1.4 from the measured value, and mostly too high."}, "notes": ["The crystal is taken as perfectly ordered, and any mixing of its elements on one kind of site, as in a solid solution, would usually lower the conductivity, and greatly if their masses differ widely.", "The conductivity is a mean over directions, for the perfect lattice as it is at 0 K, whether or not that survives to this temperature.", "The force constants were fitted to the forces in 100 randomly displaced supercells, with Born charges found by perturbation theory with r²SCAN.", "Across weak bonds the value is the least sure: in three layered crystals, other random supercells moved it by 11 to 24%, and the ratio of the best direction to the worst by up to 37%.", "The strongest bonds set the cubic forces' share, which says little of a loosely held atom.", "The carriers' medians are weighted by the heat that each mode carries, and that of the free path needn't be the product of the other two. These medians follow whichever modes still carry the heat, so more scattering can raise them.", "The carriers' speed along a direction is only its part that way, and the figures that name no direction are of the mean.", "Branches are counted from the lowest at each wavevector.", "The phonons' mesh has 867 wavevectors, and a listed mode's share of the heat is that of all its equivalent wavevectors together. The modes nearest Γ also stand for the longer waves that the mesh misses, so their shares, and those of the lowest frequencies, depend on the mesh.", "Tunnelling between branches is in the conductivity, and is left out of the shares of the heat and of the medians.", "An element's sites are numbered in the order in which the structure lists them.", "Wavevectors q are in the reciprocal axes of the conventional cell.", "The remaining notes are on the crystal's structure and ground state.", "The gap in r²SCAN+rVV10 is typically 20 to 30% too narrow, by our tests."], "structure": {"cell": {"a": 3.777, "c": 15.534}, "sites": [["Mg", "2d", "1/3", "2/3", 0.0964], ["Ga", "2d", "1/3", "2/3", 0.6789], ["Se", "2d", "1/3", "2/3", 0.3934], ["S", "1a", 0, 0, 0], ["S", "2d", "1/3", "2/3", 0.8193]], "relaxed_in": "r²SCAN+rVV10", "starting_structure": "a calculated one, made by putting other elements into a structure from the Materials Project or the Crystallography Open Database and relaxing it with the learned potential PET-OMat"}, "values": {"conductivity_W_per_m_K": 7.7, "conductivity_by_axis_W_per_m_K": {"a": 11, "b": 11, "c": 1.1}, "isotopically_pure_conductivity_W_per_m_K": 8.0, "conductivity_in_100_nm_grains_W_per_m_K": 5.0, "conductivity_by_axis_within_one_100_nm_grain_W_per_m_K": {"a": 7.2, "b": 7.2, "c": 0.63}, "frequency_below_which_heat_is_carried_in_100_nm_grains_cm-1": {"50%": 77, "90%": 152}, "percent_of_heat_by_the_lowest_three_branches_in_100_nm_grains": 41, "lattice_thermal_diffusivity_mm2_per_s": 4.4, "isochoric_heat_capacity_MJ_per_m3_K": 1.77, "heat_carriers": {"median_free_path_nm": 45, "median_speed_km_per_s": 2.5, "median_lifetime_ps": 19, "percent_of_heat_capacity_that_carries_half_the_heat": 2.1}, "heat_carriers_along_the_best_direction": {"median_speed_km_per_s": 2.2, "median_lifetime_ps": 19, "percent_of_heat_capacity_that_carries_half_the_heat": 1.5}, "heat_carriers_along_the_worst_direction": {"median_speed_km_per_s": 1.1, "median_lifetime_ps": 42, "percent_of_heat_capacity_that_carries_half_the_heat": 0.14}, "frequency_below_which_heat_is_carried_cm-1": {"50%": 65, "90%": 131}, "percent_of_heat_by_frequency_cm-1": {"0 to 20": 5, "20 to 40": 21, "40 to 60": 16, "60 to 80": 23, "80 to 100": 17, "100 to 120": 6, "120 to 140": 3, "140 to 160": 2, "160 to 180": 1, "over 180": 5}, "percent_of_heat_by_branch": {"1": 12, "2": 19, "3": 18, "4": 16, "5": 7, "6": 8, "7 to 27": 20}, "modes_that_carry_the_most_heat": [{"branch": 3, "at": "q = (1/17, 0, 0)", "equivalent_wavevectors": 6, "frequency_cm-1": 32, "speed_km_per_s": 5.2, "lifetime_ps": 53, "percent_of_heat": 4.5}, {"branch": 4, "at": "q = (0, 1/17, 1/3)", "equivalent_wavevectors": 6, "frequency_cm-1": 35, "speed_km_per_s": 4.3, "lifetime_ps": 39, "percent_of_heat": 2.6}, {"branch": 2, "at": "q = (1/17, 0, 0)", "equivalent_wavevectors": 6, "frequency_cm-1": 18, "speed_km_per_s": 3.0, "lifetime_ps": 86, "percent_of_heat": 2.4}, {"branch": 1, "at": "q = (1/17, 0, 0)", "equivalent_wavevectors": 6, "frequency_cm-1": 13, "speed_km_per_s": 2.5, "lifetime_ps": 100, "percent_of_heat": 2.1}, {"branch": 4, "at": "q = (1/17, 1/17, 0)", "equivalent_wavevectors": 6, "frequency_cm-1": 54, "speed_km_per_s": 4.4, "lifetime_ps": 41, "percent_of_heat": 2.1}, {"branch": 4, "at": "q = (1/17, 1/17, 1/3)", "equivalent_wavevectors": 12, "frequency_cm-1": 53, "speed_km_per_s": 3.3, "lifetime_ps": 42, "percent_of_heat": 2.1}, {"branch": 3, "at": "q = (1/17, 0, 1/3)", "equivalent_wavevectors": 6, "frequency_cm-1": 35, "speed_km_per_s": 4.2, "lifetime_ps": 41, "percent_of_heat": 1.7}, {"branch": 2, "at": "q = (0, 1/17, 1/3)", "equivalent_wavevectors": 6, "frequency_cm-1": 24, "speed_km_per_s": 2.6, "lifetime_ps": 61, "percent_of_heat": 1.5}], "heat_capacity_weighted_anharmonic_linewidth_percent_of_frequency": 1.8, "cubic_forces_at_classical_thermal_displacements_percent_of_harmonic": 19, "four_phonon_percent_of_heat_carrying_phonons_scattering": 7, "tunnelling_percent_of_conductivity": 2}, "ground_state": {"method": "r²SCAN+rVV10", "program": "dft", "energy_above_hull_meV_per_atom": 2, "magnetic_order": "none"}, "notes_on_the_results": {"notes": ["The conductivity would be 8% higher without four-phonon scattering, and 4% lower in the relaxation-time approximation.", "Our own correction for the longest sound waves, which phono3py's mesh samples poorly, gives 7% of the conductivity.", "The grains' walls are taken to scatter every phonon. The conductivity in grains includes 0.18 W/(m K) of tunnelling, which was calculated again with the walls' scattering added to the modes' widths. The values by axis within one grain include tunnelling.", "By the fitted force constants, the lowest optical mode at Γ is 34 cm⁻¹, moving the atoms mostly perpendicular to c, with 50% of its kinetic energy on Se and 47% on Ga; and the lowest mode of the waves that double the cell, at A, is 16 cm⁻¹, moving the atoms mostly perpendicular to c, with 32% of its kinetic energy on Se, 29% on Ga, 25% on S (17% on S2) and 13% on Mg. Under 40 cm⁻¹ the fit can be off by tens of cm⁻¹, and can hide a weak instability. A mode can be low because its atoms are heavy, so these shares needn't show which atom is held most loosely.", "A separate calculation of its harmonic spectrum, by frozen waves, found no imaginary mode at its own wavevectors."]}, "run_times": {"this_property": ["Drawing of randomly displaced supercells: 1 s on 4 vCPUs (Intel Xeon).", "r²SCAN+rVV10 single point, 86 runs: from 9 s (36 atoms, 10 k-points) to 30 s (45 atoms, 24 k-points) on 16 vCPUs, summing to 16 min.", "r²SCAN+rVV10 single point, 18 runs (27 atoms): from 17 s to 27 s (both of those: 9 k-points) on 4 vCPUs (AMD EPYC), summing to 6.5 min.", "r²SCAN DFPT permittivity and Born charges with their ground state (9 atoms, 98 k-points, 363-point k-mesh for the density and further k-points of its own for the field's response): 1.9 min on 4 vCPUs (Intel Xeon 6975P-C).", "phono3py and FourPhonon, phonon Boltzmann transport with three-phonon scattering and randomly sampled four-phonon processes, after a fit of force constants to given forces (9 atoms, 867 three-phonon q-points): 2.4 min on 16 vCPUs (Intel Xeon).", "Together these used 5.6 vCPU-hours."]}}